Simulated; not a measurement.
{"about": "The threshold displacement energy is the least kinetic energy that one atom of a crystal has to be given for a defect to be left behind. It decides which ions and electrons damage the crystal in plasma etching, ion implantation and electron microscopy, and it depends strongly on the direction of the kick.", "case": "Mo, bonded to 6 S, in MoS2 (2H structure), kicked in one direction (random direction 5, along [0.69 0.31 −1 −0.51], 31° from pointing at a bonded neighbour)", "series": ["Displacing Mo, bonded to 6 S, in MoS2 (2H structure), as the kick's direction (indexed in hexagonal axes) changes", "Displacing an atom A, bonded to 6 X, in crystals AX2 of the 2H structure, with the kick's direction fixed (random direction 5, along [0.69 0.31 −1 −0.51], 31° from pointing at a bonded neighbour), as the crystal changes"], "method": "Born–Oppenheimer molecular dynamics in r²SCAN, in VASP (plane waves to 300 eV, the PAW files Mo_pv, S, the Γ point alone, no spin, and Gaussian smearing of 0.1 eV), in a cell of 150 atoms at the lattice constants of r²SCAN+rVV10. One atom of the relaxed crystal is given the kick, and our own velocity Verlet integrator moves the atoms on VASP's forces. Friction on the half of the atoms that lie farthest from the kick stands in for the rest of the crystal. A trajectory ends once every atom is back on a site of its own element, though not necessarily its first one, or once the damage has stopped changing. What is left is then relaxed, and counts as damage if an atom is still out of place and the cell lies over 0.5 eV above the perfect one. The kick is raised in strides of 20%, or more while no atom gets far, and the first stride that leaves damage is halved. Where an atom first went over 1.8 bonds and came back, at under two thirds of the threshold, the kicks 9.5% on either side are tried too. This is the bulk crystal, in which the next layer stops an atom that would leave a monolayer.", "limits": "The nuclei are classical and start at rest, with no thermal or zero-point motion, which would blur the threshold. The electrons stay in their lowest state without spin, so excited states and doping play no part. The cell as a whole is neutral, though a vacancy and an interstitial in it can take opposite charges. Damage counts as lasting if it's still there at the end, however small the barrier to its healing, so much of it may not survive at room temperature. A stronger kick doesn't always leave more damage, and a narrow window of damage can be missed between the kicks that were tried, or below them.", "tests_of_the_method": "The cell's size, the friction and the rules for ending a trajectory were tested without DFT, on 180 thresholds in eight classical models of Si, diamond, SiC, GaN, CdTe, quartz and MgO, against longer runs in cells of about 4,000 atoms with no friction, and with the damage relaxed in both. Of the thresholds for any damage, 60% were the same and 86% within 20%, but 8% differed by over a factor of 1.5, and those for a vacancy and an interstitial did about as well. In the same models a search in steps of 9.5% found a lower window of damage in a tenth of the cases, a median 30% lower. The PAW files' errors at short range are from two free atoms' energy in r²SCAN, in VASP at 400 eV, less that with all electrons, in PySCF. Of 24 relaxed vacancy–interstitial pairs that were drawn at random (in Al2O3, AlN, GaAs, Ge, MgO, Si3N4, SiC, SiGe, SiO2), and run for 0.5 ps at about 250 K, 24 lasted. ", "lab_check": "In crystals of this sort these thresholds haven't been checked against measurements. In oxides, the same method's least thresholds for O came out 60% and 72% under two measured ones.", "crystal_in_r²SCAN": {"name": "MoS2 (2H structure)", "axes_in_which_directions_are_indexed_Å": {"a": [3.173, 0.0, 0.0], "b": [-1.587, 2.748, 0.0], "c": [0.0, 0.0, 12.435]}, "volume_per_atom_Å³": 18.07, "masses_Da": {"Mo": 95.95, "S": 32.06}, "shortest_distance_between_the_supercell's_images_Å": 15.0, "the_struck_atom's_bonds_Å": {"S": [2.4, 2.4, 2.4, 2.4, 2.4, 2.4]}, "note": "The cell, and so its axes and volume, are r²SCAN+rVV10's.", "the_struck_atom's_Bader_charge": 1.22, "mean_Bader_charges": {"Mo": 1.22, "S": -0.61}}, "direction": {"name": "random direction 5, along [0.69 0.31 −1 −0.51], 31° from pointing at a bonded neighbour", "unit_vector": [0.409, 0.447, -0.796], "atoms_near_its_line": [{"element": "S", "ahead_Å": 0.18, "aside_Å": 2.4}, {"element": "S", "ahead_Å": 1.48, "aside_Å": 1.9}, {"element": "S", "ahead_Å": 2.06, "aside_Å": 1.24}, {"element": "S", "ahead_Å": 3.35, "aside_Å": 2.14}]}, "threshold_displacement_energy_in_r²SCAN": {"for_any_lasting_damage": {"eV": 21.6, "between_eV": [20.6, 22.6]}, "for_a_vacancy_and_an_interstitial": {"eV": 23.7, "between_eV": [22.6, 24.8]}, "about": "Each is the middle of the two kicks that it lies between. The second needs an empty site: one that is left over when as many sites as possible are each given an atom of their own, within 0.8 of their shortest bond, or 0.65 for an atom of another element that has a nearer site. The second is usually sought up to three times the first, or 153 eV. The first also counts switched bonds and swapped atoms, if they cost over 0.5 eV. Either counts damage among any of the crystal's elements, and not only the struck one."}, "kicks_tried_in_r²SCAN": [{"kick_eV": 6.91, "outcome": "no damage: the crystal healed", "farthest_move_of_the_struck_atom_Å": 0.85, "most_kinetic_energy_of_another_atom_eV": 1.6, "fs": 44, "steps": 13, "drift_in_energy_as_percent_of_the_kick": 0.0}, {"kick_eV": 11.9, "outcome": "no damage: the crystal healed", "farthest_move_of_the_struck_atom_Å": 1.79, "most_kinetic_energy_of_another_atom_eV": 3.0, "fs": 281, "steps": 68, "drift_in_energy_as_percent_of_the_kick": -0.2}, {"kick_eV": 14.3, "outcome": "no damage: the crystal healed", "farthest_move_of_the_struck_atom_Å": 2.14, "most_kinetic_energy_of_another_atom_eV": 3.6, "fs": 277, "steps": 72, "drift_in_energy_as_percent_of_the_kick": -0.9}, {"kick_eV": 17.2, "outcome": "no damage: the crystal healed", "farthest_move_of_the_struck_atom_Å": 2.71, "most_kinetic_energy_of_another_atom_eV": 4.5, "fs": 395, "steps": 96, "drift_in_energy_as_percent_of_the_kick": -0.4}, {"kick_eV": 20.6, "outcome": "no damage: the crystal healed", "farthest_move_of_the_struck_atom_Å": 3.69, "most_kinetic_energy_of_another_atom_eV": 5.5, "fs": 549, "steps": 135, "drift_in_energy_as_percent_of_the_kick": -0.9}, {"kick_eV": 22.6, "outcome": "damage with no empty site (atoms on another element's site: 1 Mo and 1 S)", "farthest_move_of_the_struck_atom_Å": 4.16, "most_kinetic_energy_of_another_atom_eV": 6.1, "stored_energy_eV": 8.8, "fs": 865, "steps": 188, "drift_in_energy_as_percent_of_the_kick": -1.5}, {"kick_eV": 24.8, "outcome": "damage (empty sites: 1 Mo; atoms between sites or sharing one: 1 Mo)", "farthest_move_of_the_struck_atom_Å": 4.41, "most_kinetic_energy_of_another_atom_eV": 6.7, "stored_energy_eV": 8.78, "fs": 715, "steps": 163, "drift_in_energy_as_percent_of_the_kick": -1.2}], "course_of_the_weakest_damaging_kick_in_r²SCAN": {"kick_eV": 22.6, "columns": ["fs", "the struck atom's distance from its site, Å", "its kinetic energy, eV", "the cell's potential energy, eV"], "rows": [[6.38, 0.42, 20.18, 2.36], [9.98, 0.64, 16.97, 5.15], [13.95, 0.86, 12.95, 7.62], [20.81, 1.17, 8.23, 7.75], [30.35, 1.52, 6.07, 8.5], [46.3, 2.06, 5.1, 13.02], [67.83, 2.7, 3.93, 16.03], [101.31, 3.55, 2.72, 15.02], [152.15, 4.15, 0.27, 17.33], [228.12, 3.6, 0.79, 14.69], [339.46, 2.66, 0.3, 14.97], [509.32, 2.57, 0.2, 12.68], [764.12, 2.41, 0.0, 11.88]], "highest_potential_energy": {"eV": 17.63, "as_percent_of_the_kick": 78, "fs": 136.2, "the_struck_atom's_distance_from_its_site_Å": 4.04}, "most_kinetic_energy_of_another_atom": {"element": "S", "eV": 6.08, "fs": 26.6}, "closest_approaches_Å": {"Mo–Mo": 2.33, "Mo–S": 1.86, "S–S": 1.95}, "error_of_the_PAW_files_for_two_free_atoms_that_close_as_percent_of_the_kick": {"Mo–S": -0.2, "S–S": -0.3}}, "what_it_leaves_in_r²SCAN": {"kick_eV": 22.6, "the_struck_atom_ends": "on a site of S, 2.2 Å from its start", "empty_sites": [], "atoms_out_of_place": 2, "those_atoms": [{"atom": "the struck Mo (number 0)", "moved_Å": 2.22, "nearest_site": "S", "from_that_site_Å": 0.95, "neighbours_Å": [["S", 2.27], ["S", 2.31], ["S", 2.5], ["Mo", 2.6], ["S", 3.06], ["S", 3.2], ["Mo", 3.21], ["Mo", 3.29]]}, {"atom": "another S (number 94)", "moved_Å": 2.15, "nearest_site": "Mo", "from_that_site_Å": 0.71, "neighbours_Å": [["S", 2.17], ["Mo", 2.27], ["Mo", 2.44], ["S", 2.46], ["Mo", 2.88], ["Mo", 3.03]]}], "atoms_that_took_a_like_atom's_site": 0, "stored_energy_eV": 8.8, "stored_as_percent_of_the_kick": 39}, "what_the_weakest_kick_that_empties_a_site_leaves_in_r²SCAN": {"kick_eV": 24.8, "the_struck_atom_ends": "between sites, 3.0 Å from its start", "empty_sites": [{"element": "Mo", "from_the_struck_atom's_site_Å": 0.0}], "atoms_out_of_place": 1, "those_atoms": [{"atom": "the struck Mo (number 0)", "moved_Å": 3.04, "nearest_site": "S", "from_that_site_Å": 1.75, "from_the_nearest_empty_site_or_its_periodic_image_Å": 3.04, "neighbours_Å": [["S", 2.12], ["S", 2.26], ["S", 2.29], ["S", 2.65], ["Mo", 2.74], ["S", 2.96], ["S", 3.14], ["Mo", 3.2]]}], "atoms_that_took_a_like_atom's_site": 0, "stored_energy_eV": 8.78, "stored_as_percent_of_the_kick": 35}, "energies_by_method": {"about": "Single points in VASP, without spin, on the r²SCAN structures from the kick of 22.6 eV, each less the perfect cell's energy in the same method. They show how far the methods agree on the energies behind the threshold, and aren't thresholds themselves.", "potential_energy_of_its_highest_frame": {"r²SCAN": {"eV": 17.63}, "PBEsol": {"eV": 16.37, "percent_over_r²SCAN": -7.2}, "RPBE": {"eV": 16.91, "percent_over_r²SCAN": -4.1}, "HSE06": {"eV": 18.36, "percent_over_r²SCAN": 4.1}, "with_other_settings": {"r²SCAN on four k-points": {"eV": 17.64, "percent_over_r²SCAN": 0.1}, "r²SCAN at 500 eV, with the PAW files Mo_sv_GW, S_h": {"eV": 17.57, "percent_over_r²SCAN": -0.4}}, "the_methods_agree_on_its_sign": true}, "energy_stored_in_the_relaxed_damage": {"r²SCAN": {"eV": 8.8}, "PBEsol": {"eV": 8.41, "percent_over_r²SCAN": -4.4}, "RPBE": {"eV": 8.43, "percent_over_r²SCAN": -4.2}, "HSE06": {"eV": 9.2, "percent_over_r²SCAN": 4.6}, "with_other_settings": {"r²SCAN on four k-points": {"eV": 8.82, "percent_over_r²SCAN": 0.3}, "r²SCAN at 500 eV, with the PAW files Mo_sv_GW, S_h": {"eV": 8.77, "percent_over_r²SCAN": -0.3}}, "the_methods_agree_on_its_sign": true}, "spin": "In r²SCAN, a start from parallel moments on the atoms around the damage finds no lower state with spin."}, "projectiles_from_r²SCAN's_threshold_for_any_damage": {"about": "The least energy with which each could hand a free atom of this element 21.6 eV, in one head-on collision. These aren't a real ion's thresholds: it loses energy on its way in and pushes on several atoms at once, but in a compound can hand on more by way of another element's atom.", "ions_eV": {"H": 525.0, "He": 140.0, "B": 59.3, "F": 39.1, "Ar": 26.0, "As": 21.9, "Xe": 22.1}, "electron_keV": 596.0}, "structures": {"about": "Lengths are in Å, positions are Cartesian, and atoms are counted from 0.", "primitive_cell": {"symbols": ["Mo", "Mo", "S", "S", "S", "S"], "cell": [[3.1732, 0.0, 0.0], [-1.5866, 2.7481, 0.0], [0.0, 0.0, 12.4355]], "positions": [[0.0, 1.832, 3.1089], [1.5866, 0.916, 9.3266], [0.0, 1.832, 7.7709], [1.5866, 0.916, 4.6646], [1.5866, 0.916, 1.5531], [0.0, 1.832, 10.8823]]}, "struck_atom_of_the_primitive_cell": 0, "supercell_in_primitive_vectors": [[3, 2, -1], [2, 3, 1], [5, 0, 0]], "struck_atom_of_the_supercell": {"number": 0, "starts_at": [0.0, 1.832, 3.109]}, "supercell_after_the_kick_of_22.6_eV": {"symbols": ["Mo", "Mo", "S", "S", "S", "S", "Mo", "Mo", "S", "S", "S", "S", "Mo", "Mo", "S", "S", "S", "S", "Mo", "Mo", "S", "S", "S", "S", "Mo", "Mo", "S", "S", "S", "S", "Mo", "Mo", "S", "S", "S", "S", "Mo", "Mo", "S", "S", "S", "S", "Mo", "Mo", "S", "S", "S", "S", "Mo", "Mo", "S", "S", "S", "S", "Mo", "Mo", "S", "S", "S", "S", "Mo", "Mo", "S", "S", "S", "S", "Mo", "Mo", "S", "S", "S", "S", "Mo", "Mo", "S", "S", "S", "S", "Mo", "Mo", "S", "S", "S", "S", "Mo", "Mo", "S", "S", "S", "S", "Mo", "Mo", "S", "S", "S", "S", "Mo", "Mo", "S", "S", "S", "S", "Mo", "Mo", "S", "S", "S", "S", "Mo", "Mo", "S", "S", "S", "S", "Mo", "Mo", "S", "S", "S", "S", "Mo", "Mo", "S", "S", "S", "S", "Mo", "Mo", "S", "S", "S", "S", "Mo", "Mo", "S", "S", "S", "S", "Mo", "Mo", "S", "S", "S", "S", "Mo", "Mo", "S", "S", "S", "S"], "cell": [[6.3464, 5.4961, -12.4355], [1.5866, 8.2442, 12.4355], [15.8659, 0.0, 0.0]], "positions": [[0.69, 3.04, 1.37], [1.58, 0.92, 9.33], [-0.01, 1.83, 7.78], [1.64, 0.9, 4.58], [1.63, 0.92, 1.49], [0.0, 1.83, 10.89], [3.21, 1.81, 3.09], [4.76, 0.92, 9.33], [3.17, 1.83, 7.77], [4.79, 0.9, 4.63], [4.78, 0.91, 1.52], [3.17, 1.83, 10.88], [1.65, 4.63, 3.19], [3.17, 3.66, 9.33], [1.58, 4.59, 7.79], [3.21, 3.63, 4.67], [3.12, 3.64, 1.47], [1.59, 4.58, 10.89], [6.36, 1.83, 3.07], [7.93, 0.92, 9.34], [6.35, 1.83, 7.78], [7.92, 0.91, 4.64], [7.94, 0.91, 1.53], [6.34, 1.83, 10.88], [4.76, 4.57, 3.09], [6.35, 3.67, 9.33], [4.76, 4.58, 7.78], [6.35, 3.67, 4.63], [6.35, 3.67, 1.53], [4.76, 4.58, 10.88], [3.18, 7.34, 3.1], [4.76, 6.41, 9.33], [3.17, 7.34, 7.79], [4.77, 6.4, 4.64], [4.76, 6.41, 1.55], [3.18, 7.33, 10.89], [9.51, 1.83, 3.09], [11.1, 0.92, 9.35], [9.52, 1.83, 7.79], [11.04, 0.89, 4.67], [11.12, 0.91, 1.57], [9.51, 1.84, 10.89], [7.95, 4.58, 3.08], [9.52, 3.67, 9.34], [7.93, 4.58, 7.77], [9.53, 3.67, 4.64], [9.55, 3.66, 1.54], [7.93, 4.59, 10.88], [6.35, 7.32, 3.09], [7.93, 6.41, 9.32], [6.34, 7.33, 7.77], [7.95, 6.41, 4.64], [7.94, 6.41, 1.53], [6.35, 7.33, 10.88], [4.75, 10.07, 3.09], [6.35, 9.16, 9.33], [4.75, 10.08, 7.79], [6.35, 9.16, 4.64], [6.35, 9.16, 1.54], [4.77, 10.07, 10.89], [12.65, 1.8, 3.18], [14.27, 0.92, 9.34], [12.68, 1.83, 7.79], [14.07, 0.78, 4.81], [14.32, 0.95, 1.62], [12.69, 1.84, 10.9], [11.14, 4.57, 3.1], [12.69, 3.67, 9.34], [11.11, 4.58, 7.78], [12.71, 3.66, 4.69], [12.77, 3.62, 1.59], [11.1, 4.59, 10.89], [9.53, 7.32, 3.08], [11.1, 6.41, 9.33], [9.52, 7.33, 7.77], [11.12, 6.41, 4.64], [11.13, 6.39, 1.53], [9.52, 7.33, 10.88], [7.94, 10.07, 3.09], [9.52, 9.16, 9.32], [7.93, 10.08, 7.77], [9.54, 9.16, 4.63], [9.53, 9.15, 1.53], [7.94, 10.08, 10.88], [6.34, 12.8, 3.13], [7.93, 11.91, 9.33], [6.34, 12.83, 7.79], [7.95, 11.91, 4.64], [7.92, 11.91, 1.55], [6.35, 12.82, 10.89], [14.36, 4.57, 3.14], [15.86, 3.67, 9.34], [14.27, 4.58, 7.79], [15.95, 3.83, 4.81], [15.46, 2.4, 3.25], [14.28, 4.58, 10.89], [12.71, 7.31, 3.08], [14.28, 6.42, 9.34], [12.7, 7.33, 7.78], [14.28, 6.42, 4.65], [14.33, 6.35, 1.54], [12.68, 7.33, 10.89], [11.12, 10.06, 3.07], [12.69, 9.16, 9.33], [11.11, 10.08, 7.77], [12.7, 9.15, 4.63], [12.71, 9.14, 1.52], [11.1, 10.08, 10.88], [9.52, 12.8, 3.09], [11.1, 11.91, 9.32], [9.52, 12.83, 7.77], [11.11, 11.89, 4.63], [11.11, 11.89, 1.52], [9.52, 12.82, 10.88], [15.87, 7.33, 3.1], [17.45, 6.42, 9.34], [15.86, 7.34, 7.8], [17.46, 6.51, 4.7], [17.44, 6.39, 1.57], [15.86, 7.33, 10.9], [14.28, 10.07, 3.08], [15.86, 9.17, 9.36], [14.29, 10.07, 7.79], [15.86, 9.17, 4.64], [15.87, 9.15, 1.53], [14.27, 10.08, 10.9], [12.7, 12.82, 3.07], [14.28, 11.91, 9.34], [12.69, 12.82, 7.77], [14.28, 11.9, 4.63], [14.29, 11.9, 1.52], [12.69, 12.83, 10.88], [17.45, 10.07, 3.09], [19.04, 9.17, 9.35], [17.45, 10.08, 7.8], [19.04, 9.17, 4.65], [19.04, 9.16, 1.54], [17.46, 10.1, 10.91], [15.86, 12.82, 3.08], [17.45, 11.92, 9.34], [15.86, 12.83, 7.78], [17.43, 11.9, 4.65], [17.45, 11.9, 1.53], [15.86, 12.83, 10.89], [19.02, 12.81, 3.1], [20.62, 11.91, 9.35], [19.04, 12.83, 7.8], [20.6, 11.88, 4.65], [20.63, 11.91, 1.55], [19.02, 12.81, 10.91]]}}, "run_times": ["r²SCAN+rVV10 relaxation of the crystal's own cell in VASP (6 atoms): 153 s on 16 vCPUs (AMD EPYC).", "r²SCAN relaxation in VASP (150 atoms): 508 s on 32 vCPUs (AMD EPYC).", "a leg of a r²SCAN trajectory in VASP, 13 runs (150 atoms): 468 to 3,664 s each on 32 vCPUs (AMD EPYC, Intel Xeon).", "r²SCAN relaxation after a trajectory, in VASP, 2 runs (150 atoms): 403 to 2,455 s each on 32 vCPUs (AMD EPYC).", "single points in VASP (r²SCAN, PBEsol, RPBE), 3 runs (150 atoms): 199 to 570 s each on 32 vCPUs (AMD EPYC, Intel Xeon).", "single point in VASP (r²SCAN), 7 runs (150 atoms): 331 to 1,495 s each on 32 vCPUs (AMD EPYC, Intel Xeon).", "single points in VASP (r²SCAN, HSE06), 3 runs (150 atoms): 2,262 to 3,588 s each on 32 vCPUs (AMD EPYC, Intel Xeon).", "r²SCAN single point in VASP, with Bader's charges by critic2 (150 atoms): 210 s on 32 vCPUs (AMD EPYC)."]}